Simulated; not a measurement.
{"formula": "Ce2WC2", "space_group": "P4_2/mnm", "property": "a calculation that gave no result", "of": {"calculation": "a slab", "settings": {"faces": 3, "most_electrons": 2100, "hybrid_electrons": 1200, "states": true, "thickness": 12, "hybrid": false}, "face": "(1 0 1)", "cut": "3 of 3"}, "method": {"name": "a slab, for the crystal as relaxed in r²SCAN", "program": "dft"}, "notes": ["The remaining notes are on the crystal's structure and ground state.", "r²SCAN leaves the 4f electron of trivalent Ce at the Fermi level, which can make an insulator a metal. A partly filled 4f shell has several states in r²SCAN, and a calculation can end in one that is up to 0.1 eV per atom above the lowest."], "caution": "Some of these results are doubtful; see the notes after them.", "structure": {"cell": {"a": 5.656, "c": 10.497}, "sites": [["Ce", "8j", 0.1866, 0.1866, 0.3432], ["W", "4f", 0.1792, 0.1792, 0], ["C", "4c", 0, 0.5, 0], ["C", "4e", 0, 0, 0.1431]], "relaxed_in": "r²SCAN", "starting_structure": "a calculated one from the Materials Project"}, "ground_state": {"method": "r²SCAN", "program": "dft", "energy_above_hull_meV_per_atom": 0, "magnetic_order": "antiferromagnetic", "kind_of_order_is_decided_in_this_method": false}, "notes_on_the_results": {"notes": ["Those differ slightly, which adds to the error of any difference between the runs, and can by itself fail a check.", "The slab of (1 0 1) gave no values. A run needed more time or memory than it was given.", "The remaining notes are on the crystal's structure and ground state.", "The magnetic order is undecided, since the lowest states are too close to rank with confidence. DFT often gives a metal weak moments that the real one lacks, so this one's may not be real."]}, "run_times": {"this_calculation": ["The learned potential PET-OMat, first guess at the structure, which DFT may not use (20 atoms): 8 s on 4 vCPUs (AMD EPYC).", "The learned potential PET-OMat, screening and relaxations of candidate slabs, 4 runs: from 57 s (at most 96 atoms, 1 face) to 3.7 min (at most 96 atoms, 10 faces) on 16 vCPUs, summing to 8.3 min.", "r²SCAN relaxation in a fixed cell, 3 runs (spin-polarised, cell with vacuum): from 59 s (20 atoms, 49 k-points, 6 steps) to 30 min (60 atoms, 28 k-points, 9 steps) on 16 vCPUs (AMD EPYC), summing to 51 min.", "r²SCAN single point, 6 runs (spin-polarised): from 54 s (20 atoms, 100 k-points, cell with vacuum) to 23 min (60 atoms, 50 k-points, cell with vacuum) on 16 vCPUs (AMD EPYC), summing to 50 min.", "r²SCAN relaxation in a fixed cell, with its SCF unconverged, 3 runs (28 k-points, spin-polarised, cell with vacuum): from 23 min (40 atoms) to 1.7 h (60 atoms) on 16 vCPUs, summing to 3.4 h.", "r²SCAN relaxation in a fixed cell (40 atoms, 28 k-points, spin-polarised, cell with vacuum, 12 steps): 3.2 h on 32 vCPUs (AMD EPYC).", "r²SCAN single point, with its SCF unconverged (40 atoms, 60 k-points, spin-polarised, cell with vacuum): 62 min on 16 vCPUs (Intel Xeon).", "r²SCAN single point (40 atoms, 60 k-points, spin-polarised, cell with vacuum): 2.2 h on 32 vCPUs (Intel Xeon).", "r²SCAN relaxation in a fixed cell, out of memory (60 atoms, 28 k-points, spin-polarised, cell with vacuum): 4 s on 32 vCPUs (AMD EPYC).", "Together these used 272 vCPU-hours."]}}